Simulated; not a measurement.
{"formula": "AgMnSnS4", "space_group": "Imma", "property": "electric field gradients and quadrupole couplings", "method": {"name": "r²SCAN", "program": "dft", "known_error": "In our tests on 74 crystals, none a known magnet or with a U, 83 quadrupole couplings lay typically 10% from the measured ones, but small ones can be far off, and in four salts with nearly degenerate d orbitals Fe's Mössbauer splittings were mostly 1.6 to 3 times too large."}, "notes": ["The gradients are for atoms at rest. Vzz is the tensor's principal value of largest size. A coupling is the size of eQVzz/h, for the isotope's tabulated quadrupole moment Q (Stone, IAEA, INDC(NDS)-0833, 2021). A site's number counts its element's sites in the structure's order.", "Spin–orbit coupling is left out, which can move the gradients at and beside Sn. In our tests it moved some heavy elements' by next to nothing, and Bi's in Bi₂Se₃ by over half.", "The gradients are those of the magnetic state, whose order, uneven filling of the orbitals or slight distortion can give a site a gradient or an asymmetry that the structure's symmetry forbids. Where it makes a site's atoms differ, the largest is given. An NQR line leaves out the hyperfine field of that order, which would split it.", "The remaining notes are on the crystal's structure and ground state.", "r²SCAN can choose the wrong magnetic order, or give one to a crystal that really has none."], "caution": "Some of these results are doubtful; see the notes after them.", "values": {"sites": {"Ag": {"Vzz_1e21_V_per_m2": 1.2, "asymmetry": 0.69}, "Mn": {"Vzz_1e21_V_per_m2": -0.85, "asymmetry": 0.31, "Vzz_axis": "at 47° to its shortest bond (to S)", "isotope": "55Mn", "quadrupole_coupling_size_MHz": 6.82, "highest_NQR_line_MHz": 2.01}, "Sn": {"Vzz_1e21_V_per_m2": 7.17, "asymmetry": 0.34}, "S1": {"Vzz_1e21_V_per_m2": 2.41, "asymmetry": 0.16, "isotope": "33S", "quadrupole_coupling_size_MHz": 4.04, "highest_NQR_line_MHz": 2.03}, "S2": {"Vzz_1e21_V_per_m2": -6.29, "asymmetry": 0.92, "isotope": "33S", "quadrupole_coupling_size_MHz": 10.6, "highest_NQR_line_MHz": 5.98}}}, "structure": {"cell": {"a": 7.153, "b": 7.399, "c": 11.099}, "sites": [["Ag", "4e", 0, 0.25, 0.6473], ["Mn", "4c", 0.25, 0.25, 0.25], ["Sn", "4a", 0, 0, 0], ["S", "8h", 0, 0.0335, 0.2354], ["S", "8i", 0.244, 0.25, 0.0084]], "relaxed_in": "r²SCAN", "starting_structure": "a calculated one from the Alexandria database"}, "ground_state": {"method": "r²SCAN", "program": "dft", "energy_above_hull_meV_per_atom": 0, "magnetic_order": "antiferromagnetic"}, "notes_on_the_results": {"notes": ["By Löwdin's projections, Mn's d orbitals hold 5.31 electrons, and dxy + dx²−y² − (dxz + dyz)/2 − dz² is +0.02, with z along the axis of Vzz. These counts move charge from anions to cations, so they compare only between sites with like neighbours, and to about 0.03 electron. A positive imbalance makes Vzz more positive, but uneven p orbitals, which aren't counted, often outweigh it.", "Where the asymmetry is near 1, Vzz's sign and axis say little.", "The remaining notes are on the crystal's structure and ground state.", "Calculated moments can open a gap as narrow as this crystal's in one that is really a metal, as r²SCAN's do in TaSe₂, though a real gap may also be wider."]}, "run_times": {"this_property": ["r²SCAN single point with electric field gradients (14 atoms, 128 k-points, spin-polarised): 25 s on 16 vCPUs (AMD EPYC).", "r²SCAN single point (14 atoms, 128 k-points, spin-polarised): 28 s on 16 vCPUs (AMD EPYC).", "Together these used 14 vCPU-minutes."]}}